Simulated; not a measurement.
{"formula": "FeCr2Te4", "space_group": "C2/m", "property": "surface energy and work function", "of": {"face": "(1 0 0)", "termination": "half a plane of Fe, with 2 Te at 1.52 Å beneath it as cut"}, "method": {"name": "r²SCAN on a slab", "program": "dft", "known_error": "In our r²SCAN tests on four faces of Fe and Ni, work functions were 0.25 to 1.0 eV too low, and Fe's mean surface energy matched measurement; other magnets' are untested."}, "notes": ["The slab was started in the crystal's magnetic order, and no other was tried at the face.", "The surface stress is rough: in our test on one face of a metal, it went from 0.8 to 1.9 N/m with the mesh and the thickness.", "The moments are sizes, for each element's outermost atoms, however deep those lie. Each is within a sphere whose radius is about 0.4 of its atom's shortest bond, so a change in that bond at the face changes the value by that alone.", "The cut leaves half of one plane on each side, and a face that ends in a whole plane can have very different values.", "The cut breaks 10.5 Fe–Te (2.76 to 2.81 Å) and 3.5 Fe–Cr (3.02 Å) bonds per nm², for the two new faces together.", "The slab is bare and stoichiometric. A learned potential (PET-OMat) chose its cut and starting positions, from which r²SCAN relaxed it. A reconstruction may have been missed, and no other thickness was tried.", "The values leave out spin–orbit coupling.", "The remaining notes are on the crystal's structure and ground state.", "r²SCAN can give a metal moments that are too large, or that the real one lacks, and can choose the wrong order."], "caution": "Some of these results are doubtful; see the notes after them.", "values": {"surface_energy_J_per_m2": 0.35, "work_function_eV": 4.38, "tensile_surface_stress_averaged_over_directions_N_per_m": 0.3, "outer_atoms_move_out_from_slab_middle_A": {"Fe": -0.52}, "moment_within_spheres_of_topmost_atoms_μB": {"Fe": 3.24, "Cr": 3.27}, "their_moment_within_spheres_in_the_crystal_μB": {"Fe": 3.24, "Cr": 3.28}}, "structure": {"cell": {"a": 13.922, "b": 4.091, "c": 6.976, "beta": 120.53}, "sites": [["Fe", "2a", 0, 0, 0], ["Cr", "4i", 0.2518, 0, 0.2612], ["Te", "4i", 0.1256, 0, 0.4597], ["Te", "4i", 0.3718, 0, 0.0379]], "relaxed_in": "r²SCAN", "starting_structure": "a calculated one from the Materials Cloud three-dimensional crystals database, as copied in the data set Massive Atomic Diversity", "slab": {"atoms": 28, "thickness_A": 12.0, "surface_cell": {"a": 6.98, "b": 8.18, "gamma": 90.0}}}, "ground_state": {"method": "r²SCAN", "program": "dft", "energy_above_hull_meV_per_atom": 52, "magnetic_order": "ferromagnetic"}, "notes_on_the_results": {"notes": ["The atoms of so soft a crystal can stay where the learned potential left them, with forces under the limit, so the outer atoms' moves are unsure.", "Another cut of this face gives 0.36 J/m²."]}, "run_times": {"this_property": ["The learned potential PET-OMat, first guess at the structure, which DFT may not use (7 atoms): 14 s on 4 vCPUs (AMD EPYC).", "The learned potential PET-OMat, screening and relaxations of candidate slabs, 3 runs (at most 96 atoms): from 26 s (1 face) to 2.4 min (16 faces) on 16 vCPUs, summing to 3.4 min.", "r²SCAN relaxation in a fixed cell, 5 runs (spin-polarised, cell with vacuum): from 38 s (14 atoms, 45 k-points, 5 steps) to 4.3 min (28 atoms, 25 k-points, 6 steps) on 16 vCPUs (AMD EPYC), summing to 12 min.", "r²SCAN single point, 10 runs (spin-polarised): from 53 s (14 atoms, 112 k-points, cell with vacuum) to 4.5 min (28 atoms, 56 k-points, cell with vacuum) on 16 vCPUs (AMD EPYC), summing to 23 min.", "Together these used 10 vCPU-hours.", "These runs were for 5 cuts of its faces together."]}}